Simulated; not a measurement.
{"series": "Permittivity and gap: Ruddlesden–Popper Sr₅M₄O₁₃, stress-free", "what_changes": "M", "about": "These values are gathered from the members' own records, and the series may have further members that aren't given here. A pair of members is compared in the methods that have both. The methods disagree on it if two put it in opposite orders, each by more than any stated margin, and it's otherwise too close to tell if one is within that margin. Signs are counted likewise. A percentage is null where the mean size is within the margin. Agreement between methods doesn't show that they're right.", "quantities": [{"quantity": "1000 over the mean static permittivity", "methods_and_checks": [{"for": ["Hf", "Sn", "Zr"], "about": "DFT in VASP at 0 K, in small ordered cells, from structures that the learned potential PET-MAD proposed. Each functional has its own relaxations. A ferroelectric cell's permittivity is that of one frozen domain. So a dopant or strain that makes it more polar can lower it here, and yet raise it at room temperature, by bringing the Curie point nearer. No such permittivity has a check against measurements. Of the checks against measurements that bear on such cells, r²SCAN+rVV10 passed 2 and missed none, as the members' records say."}, {"for": ["Ti"], "about": "DFT in VASP at 0 K, in small ordered cells, from structures that the learned potential PET-MAD proposed. Each functional has its own relaxations. A ferroelectric cell's permittivity is that of one frozen domain. So a dopant or strain that makes it more polar can lower it here, and yet raise it at room temperature, by bringing the Curie point nearer. No such permittivity has a check against measurements. Of the checks against measurements that bear on such cells, r²SCAN+rVV10 passed 2 and missed 2, as the members' records say."}]}, {"quantity": "the permittivity between fields of ±1 MV/cm along the most polarisable axis", "methods_and_checks": [{"for": ["Hf", "Sn", "Zr"], "about": "DFT in VASP at 0 K, in small ordered cells, from structures that the learned potential PET-MAD proposed. Each functional has its own relaxations. For such cells it has no check against measurements."}, {"for": ["Ti"], "about": "DFT in VASP at 0 K, in small ordered cells, from structures that the learned potential PET-MAD proposed. Each functional has its own relaxations. Of the checks against measurements that bear on such cells, r²SCAN+rVV10 passed none and missed 1, as the members' records say."}], "agreement": {"margin": 4.5, "all methods": {"on_each_pair's_order": {"agree": 5, "disagree": 0, "too_close_to_tell": 1}}, "LDA against r²SCAN+rVV10": {"on_each_pair's_order": {"agree": 5, "disagree": 0, "too_close_to_tell": 1}, "mean_difference": -4.97, "mean_absolute_difference_as_percent_of_the_mean_size": 8.2}}}, {"quantity": "the gap, in eV", "methods_and_checks": ["DFT in VASP at 0 K, in small ordered cells, from structures that the learned potential PET-MAD proposed. Each functional has its own relaxations, but for the hybrids and any G₀W₀, which are on the r²SCAN+rVV10 structures. Of the checks against measurements that bear on such cells, HSE06 passed 1 and missed none, as the members' records say."], "agreement": {"margin": 0.02, "all methods": {"on_each_pair's_order": {"agree": 6, "disagree": 0}}, "LDA against r²SCAN+rVV10": {"on_each_pair's_order": {"agree": 6, "disagree": 0}, "mean_difference": -0.49, "mean_absolute_difference_as_percent_of_the_mean_size": 13.8}, "HSE06 against r²SCAN+rVV10": {"on_each_pair's_order": {"agree": 6, "disagree": 0}, "mean_difference": 1.06, "mean_absolute_difference_as_percent_of_the_mean_size": 30.0}, "dielectric-dependent hybrid against r²SCAN+rVV10": {"on_each_pair's_order": {"agree": 6, "disagree": 0}, "mean_difference": 1.47, "mean_absolute_difference_as_percent_of_the_mean_size": 41.6}}}]}